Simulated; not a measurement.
{"formula": "Ni0.492Cu0.508", "space_group": "Fm-3m", "property": "random alloy", "of": {"alloy": "Ni1-xCux", "x": 0.508}, "method": {"name": "r²SCAN on a special quasirandom cell of 63 atoms, at 0 K and without the entropy of mixing", "program": "The DFT code, and icet 4.0 for the arrangement", "known_error": "In our tests on eight alloys of two metals, the mixing energy missed the measured or fitted one by 17 meV per atom on average, and by 48 in Cu–Au."}, "notes": ["The cell's spins were started in the ferromagnetic order that was found for Ni. No other start was tried, so a lower state may exist, and a real alloy's spins may be disordered. The mixing energy is taken from each end member's own lowest state, which for Cu has no moments.", "In our tests on metals, r²SCAN made strong magnets' moments 14% too large on average, and gave moments to many that have no magnetic order, which can also shift a mixing energy.", "The distances are means over each shared site's 12 nearest atoms.", "The formation energy is relative to fcc Cu and ferromagnetic fcc Ni.", "Our list of phases has no other structure of this formula, so none was compared."], "values": {"mixing_energy_meV_per_atom": 44.5, "interaction_parameter_eV_per_shared_site": 0.178, "formation_energy_eV_per_atom": 0.045, "net_spin_moment_μB_per_atom": 0.22, "mean_sizes_of_spin_moments_in_atomic_spheres_μB": {"Ni": 0.51}, "density_g_per_cm3": 9.3, "volume_Å3_per_atom": 10.92, "volume_above_vegards_law_percent": -0.5, "mean_nearest_neighbour_distances_Å": {"Ni–Ni": 2.47, "Ni–Cu": 2.5, "Cu–Cu": 2.5}}, "structure": {"cell": {"a": 3.522}, "sites": [[{"Ni": 0.492, "Cu": 0.508}, "4a", 0, 0, 0]], "relaxed_in": "r²SCAN", "starting_structure": "one between the relaxed Ni and Cu, both begun in the structure of Ni, which is a measured one from the Crystallography Open Database"}, "ground_state": {"method": "r²SCAN", "program": "dft", "energy_above_hull_meV_per_atom": 45}, "notes_on_the_results": {"notes": ["The mixing energy takes the end members on the cell's own k-points, and would be 44.9 meV per atom with them on their usual meshes. In our tests on small cells of metals, the k-points left errors of up to 4 meV per atom in the mixing energy.", "The structure is the supercell's average, in Ni's symmetry, and the atoms lie up to 0.06 Å from its sites. A learned potential took the relaxation's first steps, and DFT finished it."]}, "run_times": {"this_property": ["r²SCAN single point, 16 runs: from 1 s (1 atom, 9×9×9 k-mesh, spin-polarised) to 61 s (1 atom, 9,450 k-points, spin-polarised) on 4 vCPUs, summing to 2.3 min.", "r²SCAN single point (63 atoms, 150 k-points, spin-polarised): 3.2 h on 32 vCPUs (Intel Xeon).", "r²SCAN relaxation, 5 runs: from 4 s (1 atom, 26×26×26 k-mesh, 2 steps) to 24 s (2 atoms, 4,000 k-points, spin-polarised, 5 steps) on 4 vCPUs (Intel Xeon), summing to 64 s.", "r²SCAN relaxation, 2 runs (spin-polarised): 27 s (2 atoms, 10,976 k-points, 5 steps) and 15 h (63 atoms, 80 k-points, 6 steps) on 16 vCPUs.", "r²SCAN single point with band energies, 2 runs (1 atom): 2 s (16×16×16 k-mesh, bands at 515 k-points) and 10 s (27×27×27 k-mesh, bands at 572 k-points, spin-polarised) on 4 vCPUs (Intel Xeon).", "The learned potential PET-MAD, first guess at the structure, which DFT may not use (1 atom): 13 s on 4 vCPUs (AMD EPYC).", "The learned potential PET-OMat, relaxations of the shaken end members, with the choice of their supercell (63 atoms): 25 s on 4 vCPUs (AMD EPYC).", "icet and the learned potential PET-OMat, search for a special quasirandom structure, and its relaxation to start DFT from (63 atoms): 19 s on 4 vCPUs (AMD EPYC).", "Together these used 336 vCPU-hours.", "Its runs, timed or not, include those on its pure end members."]}}